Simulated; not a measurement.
{"formula": "SrSiN2", "space_group": "P2_1/c", "property": "point defect", "of": {"defect": "P on Si's site"}, "method": {"name": "HSE06 supercell at one k-point, with the atoms held where r²SCAN left them after a search in PBEsol, and corrected for its size", "program": "VASP 6.6.1, with our DFT code for the band gap and the permittivities, and pydefect 0.10.1 for the correction", "known_error": "Twenty donors' levels were 0.13 eV from measured ones on average, but the eight deeper than 0.1 eV were 0.3 off and the worst 1.2."}, "notes": ["Charges from +1 to −1 were calculated, in a supercell of 64 atoms whose images lie 9.6 Å apart. There, at one mean-value k-point, away from Γ, VASP relaxed nine defect structures with PBEsol, and then, with r²SCAN, the best at each charge that the defect held. A relaxation stops, often at its first step in the second functional, once it is predicted to gain under 4 meV more in the first or 8 meV in the second, and that gain is counted. One that runs out of steps may have up to 50 meV left. The size correction (after Kumagai and Oba) uses a static permittivity of 13.7 to 16.0 by axis.", "Only the nearest neighbours are listed, so longer bonds may be left out.", "The remaining notes are on the crystal's structure and ground state.", "The gap in r²SCAN is typically 20 to 30% too narrow, by our tests."], "caution": "Some of these results are doubtful; see the notes after them.", "values": {"host_band_gap_eV": 4.08, "stable_charges": null, "transition_levels": [{"charges": "+1/-1", "above_valence_band_eV": null, "below_conduction_band_eV": null}]}, "structure": {"cell": {"a": 5.995, "b": 7.273, "c": 5.509, "beta": 113.49}, "sites": [["Sr", "4e", 0.1617, 0.0707, 0.3241], ["Si", "4e", 0.3926, 0.6413, 0.4343], ["N", "4e", 0.2819, 0.7274, 0.1188], ["N", "4e", 0.2932, 0.0899, 0.9162]], "relaxed_in": "r²SCAN", "starting_structure": "a measured one from the Crystallography Open Database"}, "ground_state": {"method": "r²SCAN", "program": "our DFT code", "energy_above_hull_meV_per_atom": 0, "magnetic_order": "none"}, "notes_on_the_results": {"notes": ["VASP then ran HSE06 on two of the defect's structures and on the perfect cell, with the atoms held. Those are the states that were stable in r²SCAN or might become so, and the hybrid hasn't tested any other charge. The valence-band top is the perfect cell's highest level, moved by r²SCAN's step from its k-point to the true top, and the gap of 4.1 eV is HSE06's by our DFT code.", "As the Fermi level rises through the gap, the defect's charge seems to go from +1 to −1. (+1/−1) isn't settled: at a charge of 0, the search for a trapped electron found only one that has at most a quarter of its orbital on any one atom, and whose depth this method can't give. Such a carrier can still be a small polaron that one atom shares with its neighbours. By r²SCAN or r²SCAN+rVV10, with the self-interaction taken out, most that we examined had over two thirds of their orbital on seven atoms. Whatever that state's energy, the charges +1 and −1 cross 3.13 eV above the valence-band top and 0.95 eV below the conduction-band bottom, so the donor level is at least that deep. The charge of −1 may not be stable at all, since the state at a charge of 0 may lie lower.", "Counting from the valence-band top, the study from r²SCAN's energies, in the same gap, has (+1/−1) unsettled at 3.11 eV.", "At a charge of +1, it has 4 N at 1.63 to 1.68 Å, where Si had 4 N at 1.71 to 1.77 Å. At a charge of −1, it has 3 N at 1.70 Å, where Si had 4 N at 1.71 to 1.77 Å (of which 1 N is now 2.99 Å away), and lies 0.8 Å off the site.", "HSE06 often makes so wide a gap too narrow, by a few tenths of an eV or, in the widest, by over 2 eV, so levels may lie further from one edge or both than is given, and one just inside the true gap may be missed."]}, "run_times": {"this_property": ["Our DFT code, r²SCAN single point (16 atoms, 48 k-points): 7 s on 4 vCPUs (AMD EPYC).", "Our DFT code, HSE06 single point with band energies (16 atoms, 24 k-points, bands at 3 k-points): 47 s on 16 vCPUs (AMD EPYC).", "Our DFT code, r²SCAN single point with band energies (16 atoms, 90 k-points, bands at 4 k-points): 13 s on 4 vCPUs (AMD EPYC).", "Our DFT code, r²SCAN DFPT Γ-point phonons, permittivity and Born charges with their ground state (16 atoms, 48 k-points, further k-points of its own for the field's response): 28 s on 16 vCPUs (AMD EPYC).", "pydefect, finite-size charge corrections, 18 runs: 2 to 5 s each on 4 vCPUs, summing to 49 s.", "Its runs, timed or not, include those on the perfect crystal, and the semilocal search for the defect's structures."]}}